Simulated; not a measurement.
{"formula": "MgGeIrO6", "space_group": "P-31c", "property": "relaxed structure and formation energy", "method": {"name": "r²SCAN", "program": "dft", "known_error": "On oxides and halides in our tests, it missed measured formation enthalpies by 0.07 eV per atom and volumes by 1% on average. Its competing phases and elements may have used any of our builds. Put on one zero, their energies agreed within 0.13 meV per atom in nine of ten, but about one magnetic run in fifty ended in another state."}, "notes": ["A learned potential took the relaxation's first steps, and DFT finished it. No distortion of lower symmetry was looked for, except any that an order of spins or orbitals brings, so the crystal may be unstable against one.", "The values with spin–orbit coupling rest on a further run, with no atom moved and the spins started along c. All the others leave it out.", "The hull is built from a list of measured and predicted phases of these elements, in the same method. Most of those were relaxed by a learned potential and then loosely by DFT, which in a few left the potential's cell as it was.", "In our tests the cohesive energies of 22 transition metals missed by 0.4 eV per atom on average, and a compound carries its elements' errors in proportion.", "Our list of phases has no other structure of this formula, so none was compared.", "Its gap is called direct or indirect in the zone of the magnetic cell, which is twice as large as the crystal's primitive cell and folds its bands.", "The magnetic orders were compared without spin–orbit coupling, which is strong on Ir, and can change which is lowest.", "r²SCAN can choose the wrong magnetic order, or give one to a crystal that really has none."], "caution": "Some of these results are doubtful; see the notes after them.", "structure": {"cell": {"a": 4.978, "c": 8.902}, "sites": [["Mg", "2b", 0, 0, 0], ["Ge", "2c", "1/3", "2/3", 0.25], ["Ir", "2d", "2/3", "1/3", 0.25], ["O", "12i", 0.0056, 0.3561, 0.1352]], "relaxed_in": "r²SCAN", "before_relaxation": {"source": "a calculated one from the Alexandria database", "space_group": "P-31c", "cell": {"a": 5.055, "c": 8.943}, "sites": [["Mg", "2b", 0, 0, 0], ["Ge", "2c", "1/3", "2/3", 0.25], ["Ir", "2d", "2/3", "1/3", 0.25], ["O", "12i", 0.0047, 0.354, 0.1349]]}}, "values": {"formation_energy_eV_per_atom": -1.562, "energy_above_hull_meV_per_atom": 70, "cohesive_energy_eV_per_atom": 4.87, "band_gap_eV": 0.45, "gap_is_direct": false, "least_direct_gap_eV": 0.55, "density_g_per_cm3": 6.7, "volume_Å3_per_atom": 10.61, "magnetic_order": "antiferromagnetic", "net_moment_μB_per_formula_unit": 0.0, "formation_energy_with_spin_orbit_eV_per_atom": -1.571, "band_gap_with_spin_orbit_eV": 0.43, "dimensions_of_bonding": 3, "is_polar": false, "nearest_neighbours_Å": {"Ge–O": 1.89, "Ir–O": 1.93, "Mg–O": 2.13}, "neighbours": {"Mg": "6 O at 2.13 Å [MgO₆ octahedron]", "Ge": "6 O at 1.89 Å [GeO₆ octahedron, angles 83 to 94°]", "Ir": "6 O at 1.93 Å [IrO₆ octahedron, angles 81 to 94°]", "O": "1 Ge at 1.89 Å, 1 Ir at 1.93 Å and 1 Mg at 2.13 Å"}, "shortest_distances_of_other_pairs_Å": {"Ge–Ir": 2.87, "Mg–Ge": 3.63, "Mg–Ir": 3.63}, "lowest_mixture_of_other_formulas": [{"formula": "MgIr2O6", "space_group": "P4_2/mnm", "share_of_atoms": 0.5, "formation_energy_eV_per_atom": -1.348, "structure_is_by_analogy": true}, {"formula": "MgGeO3", "space_group": "C2/c", "share_of_atoms": 0.278, "formation_energy_eV_per_atom": -2.351, "structure_is_from": "the Materials Project"}, {"formula": "GeO2", "space_group": "P4_2/mnm", "share_of_atoms": 0.167, "formation_energy_eV_per_atom": -1.818, "structure_is_from": "the Materials Project"}, {"formula": "O2", "space_group": "C2/m", "share_of_atoms": 0.056, "formation_energy_eV_per_atom": -0.028, "structure_is_from": "the Materials Project"}], "energy_above_that_mixture_meV_per_atom": 70}, "notes_on_the_results": {"notes": ["Through its 6 O, Mg shares corners with 6 Ge and 6 Ir. Through its 6 O, Ge shares edges with 3 Ir, and corners with 6 Mg. Through its 6 O, Ir shares edges with 3 Ge, and corners with 6 Mg.", "The formation energy is relative to hcp Mg, diamond Ge, fcc Ir and O₂ molecules.", "The magnetic order is undecided, since the states that were compared may fill their orbitals differently.", "Without a U, the gap in r²SCAN of a compound with moments on an open d shell can be several times too narrow."]}, "run_times": {"relaxation_and_ground_state": ["The learned potential PET-MAD, first guess at the structure, which DFT may not use (18 atoms): 22 s on 4 vCPUs (AMD EPYC).", "r²SCAN single point, 2 runs (18 atoms): 10 s (75 k-points, spin-polarised) and 11 s (196 k-points, light settings) on 4 vCPUs (AMD EPYC).", "r²SCAN single point, 10 runs (spin-polarised): from 8 s (18 atoms, 196 k-points, light settings) to 22 s (36 atoms, 96 k-points, light settings) on 16 vCPUs (AMD EPYC), summing to 2.5 min.", "r²SCAN relaxation, 2 runs (spin-polarised): 18 s (18 atoms, 320 k-points, 6 steps) and 20 s (36 atoms, 54 k-points, 5 steps) on 16 vCPUs (AMD EPYC).", "r²SCAN single point with band energies, 4 runs (36 atoms, spin-polarised): from 17 s (45 k-points, bands at 14 k-points) to 64 s (108 k-points, bands at 130 k-points) on 16 vCPUs (AMD EPYC), summing to 2.3 min.", "r²SCAN+SOC single point with band energies (36 atoms, 45 k-points, bands at 14 k-points): 54 s on 16 vCPUs (AMD EPYC).", "Together these used 1.7 vCPU-hours."]}}